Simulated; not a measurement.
{"formula": "Hg3Tl", "space_group": "Pm-3m", "property": "relaxed structure and formation energy", "method": {"name": "r²SCAN", "program": "our DFT code", "known_error": "On alloys and other crystals with few anions or none in our tests, it missed measured formation enthalpies by 0.05 eV per atom and volumes by 1.5% on average. Its competing phases and elements may have used one too. Put on one zero, their energies agreed within 0.13 meV per atom in nine of ten, but about one magnetic run in fifty ended in another state."}, "notes": ["A learned potential took the relaxation's first steps, and DFT finished it. No distortion of lower symmetry was looked for, except any that an order of spins or orbitals brings, so the crystal may be unstable against one.", "The values with spin–orbit coupling rest on a further run, with no atom moved. All the others leave it out. In our tests on six compounds, our DFT code and VASP differed by 0.01 eV per atom on average in the coupling's effect on the formation energy.", "The hull is built from a list of measured and predicted phases of these elements, in the same method. Most of those were relaxed by a learned potential and then loosely by DFT, which in a few left the potential's cell as it was.", "Without spin–orbit coupling, which lowers free atoms of Tl, Pb, Bi and Po, the cohesive energy is too high.", "The states at the Fermi level are averaged over about 0.1 eV."], "structure": {"cell": {"a": 4.78}, "sites": [["Hg", "3c", 0, 0.5, 0.5], ["Tl", "1a", 0, 0, 0]], "relaxed_in": "r²SCAN", "before_relaxation": {"source": "a calculated one from the Materials Project", "space_group": "Pm-3m", "cell": {"a": 4.805}, "sites": [["Hg", "3c", 0, 0.5, 0.5], ["Tl", "1a", 0, 0, 0]]}}, "values": {"formation_energy_eV_per_atom": -0.036, "energy_above_hull_meV_per_atom": 0, "cohesive_energy_eV_per_atom": 0.9, "band_gap_eV": 0.0, "states_at_fermi_level_per_eV_per_atom": 0.29, "unenhanced_sommerfeld_coefficient_mJ_per_K2_per_mol_of_atoms": 0.68, "density_g_per_cm3": 12.26, "volume_Å3_per_atom": 27.31, "magnetic_order": "none", "formation_energy_with_spin_orbit_eV_per_atom": 0.001, "band_gap_with_spin_orbit_eV": 0.0, "states_at_fermi_level_with_spin_orbit_per_eV_per_atom": 0.3, "dimensions_of_bonding": 3, "is_polar": false, "nearest_neighbours_Å": {"Hg–Hg": 3.38, "Hg–Tl": 3.38}, "neighbours": {"Hg": "8 Hg at 3.38 Å and 4 Tl at 3.38 Å [cuboctahedron]", "Tl": "12 Hg at 3.38 Å [cuboctahedron]"}, "lowest_mixture_of_other_formulas": [{"formula": "Hg2Tl", "space_group": "Immm", "share_of_atoms": 0.5, "formation_energy_eV_per_atom": -0.028, "structure_is_from": "Alexandria"}, {"formula": "Hg5Tl", "space_group": "Pmmn", "share_of_atoms": 0.5, "formation_energy_eV_per_atom": -0.029, "structure_is_from": "OQMD"}], "energy_above_that_mixture_meV_per_atom": -8}, "measured": ["Measured: volume 24.72 Å³/atom (diffraction)."], "notes_on_the_results": {"notes": ["The formation energy is relative to solid Hg and hcp Tl.", "Another structure of this formula, one built by analogy with a form of Hg₃In, in space group P6_3/mmc, lies 8 meV per atom above the crystal.", "The relaxed crystal is itself among the listed phases, one from the Materials Project, and the Materials Project or the COD lists a sample in its space group.", "No lower state came from starting with parallel spins."]}, "run_times": {"relaxation_and_ground_state": ["Our DFT code, r²SCAN single point, 4 runs (4 atoms): from 6 s (5×5×5 k-mesh, spin-polarised) to 10 s (500 k-points, spin-polarised, light settings) on 4 vCPUs (AMD EPYC), summing to 29 s.", "Our DFT code, r²SCAN relaxation, 2 runs (4 atoms): 17 s (500 k-points, 5 steps) and 20 s (2,048 k-points, 4 steps) on 4 vCPUs.", "Our DFT code, r²SCAN single point with band energies (4 atoms, 500 k-points, bands at 85 k-points): 19 s on 4 vCPUs (Intel Xeon).", "Our DFT code, r²SCAN single point with density of states (4 atoms, 1,372 k-points): 8 s on 4 vCPUs (AMD EPYC).", "Our DFT code, r²SCAN+SOC single point with density of states (4 atoms, 1,372 k-points): 9 s on 16 vCPUs (AMD EPYC).", "Together these used 8.6 vCPU-minutes."]}}